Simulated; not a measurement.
{"subject": "Diffusion of one W adatom on Ta(110) with Cr in a quarter of its top layer", "series": ["Adatoms on Ta(110) with Cr in a quarter of its top layer, in which the adatom changes", "W adatoms on Ta(110), with a solute in a quarter of its top layer, in which the solute changes"], "substrate": "The cell has Cr₄Ta₆₀ and one adatom, in 11.37 × 11.37 Å at 109°, and is 22.4 Å high. It was cut from the bcc crystal (a = 3.281 Å in PBEsol), with close-packed rows along x, and its lowest 32 atoms are held. The added element's arrangement is a chosen model, p(2×2), and wasn't compared with others, such as mixed, clustered or misfitted ones. The clean slab was relaxed in each semilocal method, also from one random shake, which found nothing lower by over 0.02 eV. No other reconstruction was tried, whatever the real face does.", "method": {"PBEsol": "Plane-wave PAW in the DFT code, with a cutoff of 420 eV (the middle of a smooth one), 3 × 3 k-points centred on Γ, Gaussian smearing of 0.15 eV extrapolated to zero, and a dipole correction. Spin is collinear, with a free moment. Each site and saddle is converged to 0.03 eV/Å on DFT's own forces, and each saddle's DFT curvature along its path is negative or nearly zero, unless a doubt says otherwise. Forces had an SCF tolerance of 1e-6 eV an atom, which is looser than the default. Each energy had the default, and the program's search for lower electronic states. In a magnetic slab that search keeps the order of the slab's moments.", "r²SCAN+rVV10": "Converged in the same way at its own lattice constant (+0.4%), with a cutoff of 510 eV. Its points began at PBEsol's, and it had no search of its own for other sites or paths.", "RPBE": "Converged in the same way at its own lattice constant (+1.8%), with a cutoff of 420 eV. Its points began at PBEsol's, and it had no search of its own for other sites or paths.", "search": "The learned potential PET-OMat-S v1.0.0, corrected to this case's 31 PBEsol points, proposed the structures. From 13 unlike places it found 3 sites and traced 6 paths between sites, and 3 exchanges with one surface atom, of which DFT followed the lowest if it came within about 0.6 eV of the hops. Every energy here is DFT's, but which sites a saddle joins, and the stability of each point in other directions, rest on that corrected potential.", "left_out": "The energies have no zero-point or thermal part, and no spin–orbit coupling. The cell is neutral, and the surface has no defects but those named."}, "known_errors": ["No measurement on a strained, capped, alloyed or partly covered metal was compared. Against 87 measured barriers on flat faces, mostly of metals, r²SCAN+rVV10's median error is 26% (0.08 eV), more often too high than too low, which misses our mark of 20%. Between cases that share an adatom or a substrate and differ by over 0.1 eV, it has the right order in 169 of 186 pairs, with a mean error of 47% of the mean difference. The measurements have errors too, and those of different laboratories sometimes differ severalfold. On the 67 that all three have, the median errors are 25% in r²SCAN+rVV10, 26% in PBEsol and 19% in RPBE.", "Against 26 measured adsorption energies of metal atoms, nearly all on metals, r²SCAN+rVV10's median error is 26% (0.53 eV; always guessing the measured median gives 15%), and it binds too strongly in 21. That misses our mark of 10%.", "A harder search from other starts, begun on another potential, was made for 24 random cases of this sort. It changed none of 31 barriers by over 0.03 eV, and 2 more had a value in only one of the searches. Rearranged structures are only met by chance, and it met one over 0.1 eV below the usual search's lowest in 1 of those cases. In one its lowest site was 1.6 eV (20%) higher.", "In 15 random cases on flat metals, two more layers with a finer k-mesh and more vacuum changed barriers by a mean of 0.01 eV (2% of their mean size) and at most 0.03 eV, and adsorption energies by a mean of 0.04 eV (1% or less of their mean size) and at most 0.14 eV. In 1 case the larger cell gave no barrier. In one more the two cells' lowest sites were unlike structures, 2.8 eV apart.", "In 11 random cases on flat metals, a wider cell changed barriers by a mean of 0.01 eV (3% of their mean size) and at most 0.07 eV, and adsorption energies by a mean of 0.04 eV (1% of their mean size) and at most 0.11 eV. In one more the two cells' lowest sites were unlike structures, 1.1 eV apart."], "meanings": "An adsorption energy is from the clean slab and the free atom, and is negative where the atom binds. A barrier for hopping is the highest saddle on the lowest route that was found from the adatom's lowest site to a copy of it, less that site's energy. A structure counts as rearranged, and not as a site, if an atom of the slab has left its place, or if the adatom lies over 2 Å below where it would touch the slab from above (by covalent radii). In an exchange the adatom takes a surface atom's place, and that atom becomes the adatom. Its barrier also counts from the lowest site.", "energies_eV": {"barrier for hopping, in the easiest direction": {"PBEsol": 1.913, "r²SCAN+rVV10": 1.693, "RPBE": 1.68}, "barrier for exchange with a surface atom": {"PBEsol": 0.638, "r²SCAN+rVV10": 1.097, "RPBE": 0.935}, "adsorption energy": {"PBEsol": -7.904, "r²SCAN+rVV10": -6.72, "RPBE": -6.522}}, "agreement_between_methods": ["The barrier for hopping spans 0.233 eV among these 3 methods, or 13% of their mean size.", "The adsorption energy spans 1.382 eV among these 3 methods, or 20% of their mean size.", "Of the easiest hop and exchange, exchange is lower in PBEsol, r²SCAN+rVV10 and RPBE.", "They agree on the sign of each energy that more than one of them gives."], "rates_per_second": {"about": "At 25, 100, 250 and 400 °C, for crossing one copy of that saddle from the site that its barrier counts from, by transition-state theory with no tunnelling or recrossing. Every method takes PBEsol's prefactors, which treat the adatom alone, on a held slab, as a quantum harmonic oscillator. The prefactors haven't been checked against measurements, and an error of 0.1 eV in a barrier changes a rate 49-fold at 25 °C and 5.6-fold at 400 °C.", "hopping, in the easiest direction": {"prefactor": "2.1e12, 2.1e12, 2.1e12, 2.1e12 (from vibrations of 2.3, 2.9 and 5.1 THz at the site, and 3.2 and 5.1 THz across the saddle)", "PBEsol": "9.6e-21, 3.0e-14, 7.7e-7, 9.8e-3", "r²SCAN+rVV10": "5.0e-17, 2.8e-11, 1.0e-4, 4.4e-1", "RPBE": "8.3e-17, 4.2e-11, 1.4e-4, 5.5e-1", "fastest_over_slowest": "8.7e3, 1.4e3, 1.8e2, 56"}, "exchange with a surface atom": {"prefactor": "2.1e12, 2.1e12, 2.1e12, 2.1e12 (assumed to be that for hopping in the easiest direction, so these rates may be tenfold off or more)", "PBEsol": "3.4e1, 5.0e3, 1.5e6, 3.5e7", "r²SCAN+rVV10": "5.9e-7, 3.2e-3, 5.6e1, 1.3e4", "RPBE": "3.2e-4, 4.9e-1, 2.0e3, 2.1e5", "fastest_over_slowest": "5.7e7, 1.6e6, 2.6e4, 2.7e3"}}, "routes_in_PBEsol": {"barrier for hopping, in the easiest direction": "Routes of this height span the whole plane. On the corrected potential one of them has 3 moves, of 3.3, 1.2 and 1.6 Å, and advances by (-5.7, 0.0) Å.", "barrier for exchange with a surface atom": "On the corrected potential the Ta atom that is pushed out ends 4.4 Å from where the adatom was."}, "sites_and_saddles_in_PBEsol": {"lowest site": {"place": "0.4 Å from a long bridge (the lattice's own site)", "nearest_neighbours_A": "1 Cr at 2.20, 1 Ta at 2.56, 2 Ta at 2.74", "height_over_the_clean_slab's_outermost_atom_A": 1.5, "most_displaced_atom_of_the_slab": "Ta, by 0.13 Å", "adatom's_Bader_charge_e": -0.52, "adatom's_Hirshfeld_moment_muB": 0.01, "cell's_moment_muB": 2.18, "change_in_the_work_function_eV": -0.25, "atoms_around_the_adatom_A": "W 0.00 0.00 0.00; Cr -0.75 -1.06 -1.78; Ta 1.18 1.67 -1.54; Ta -1.68 1.62 -1.43; Ta 2.09 -1.04 -1.43; Ta 0.21 0.30 -3.77; Ta 0.23 -3.71 -1.50; Ta -3.57 -1.02 -1.50"}, "saddle of the hop": {"energy_over_the_lowest_site_eV": 1.913, "place": "a short bridge", "nearest_neighbours_A": "1 Ta at 2.40, 1 Ta at 2.42", "height_over_the_clean_slab's_outermost_atom_A": 1.79, "most_displaced_atom_of_the_slab": "Cr, by 0.27 Å", "adatom's_Bader_charge_e": -0.46, "adatom's_Hirshfeld_moment_muB": 0.21, "cell's_moment_muB": 1.51, "change_in_the_work_function_eV": -0.27, "adatom's_rough_share_of_the_motion_along_the_path": 0.9, "atoms_around_the_adatom_A": "W 0.00 0.00 0.00; Ta -0.54 1.41 -1.86; Ta 0.48 -1.47 -1.86; Ta 2.26 1.14 -1.69; Cr -2.30 -1.18 -1.89; Ta -3.39 1.37 -1.77; Cr 3.34 -1.41 -2.02"}, "saddle of the exchange": {"energy_over_the_lowest_site_eV": 0.638, "nearest_neighbours_A": "1 Cr at 2.14, 1 Ta at 2.48, 1 Ta at 2.61, 1 Ta at 2.80", "height_over_the_clean_slab's_outermost_atom_A": 0.44, "most_displaced_atom_of_the_slab": "Ta, by 0.96 Å, with its neighbours 1 Cr at 2.33, 1 W at 2.48, 1 Ta at 2.79, 1 Ta at 2.80, 1 Ta at 2.94, 1 Ta at 2.99 Å", "adatom's_Bader_charge_e": -0.67, "adatom's_Hirshfeld_moment_muB": 0.01, "cell's_moment_muB": 0.45, "change_in_the_work_function_eV": 0.05, "adatom's_rough_share_of_the_motion_along_the_path": 0.4, "atoms_around_the_adatom_A": "W 0.00 0.00 0.00; Cr -0.01 2.02 -0.70; Ta 1.20 -2.17 -0.18; Ta -2.09 -1.52 -0.36; Ta -1.05 0.03 -2.59; Ta 1.75 0.01 -2.46; Ta -2.81 1.31 -0.44; Ta 2.78 1.45 -0.40; Ta -0.08 -2.69 -2.61; Ta 0.90 2.78 -2.75; Ta 3.82 -1.23 -0.42"}, "end of the exchange": {"nearest_neighbours_A": "1 Ta at 2.65, 1 Ta at 2.68, 1 Ta at 2.71, 1 Ta at 2.79, 1 Ta at 2.81, 1 Cr at 2.84, 1 Cr at 2.92, 1 Ta at 3.14", "height_over_the_clean_slab's_outermost_atom_A": -0.07, "most_displaced_atom_of_the_slab": "Ta, by 2.61 Å, with its neighbours 1 Cr at 2.20, 1 W at 2.65, 1 Ta at 2.75 Å", "place": "in the place of the atom that it pushed out", "adatom's_Bader_charge_e": -0.57, "adatom's_Hirshfeld_moment_muB": 0.0, "cell's_moment_muB": 2.04, "change_in_the_work_function_eV": -0.37, "atoms_around_the_adatom_A": "W 0.00 0.00 0.00; Ta 1.24 -1.68 1.64; Ta 0.94 1.30 -2.15; Ta -0.96 -1.35 -2.14; Ta 2.79 -0.05 0.06; Ta -2.81 -0.01 0.08; Cr -0.99 2.66 -0.16; Cr 0.89 -2.77 -0.24; Ta -1.90 1.35 -2.11; Ta 1.78 2.65 0.07; Ta 1.89 -1.38 -2.20; Ta -1.84 -2.68 0.09"}}, "clean_surface": {"work_function_eV": {"PBEsol": 4.66, "r²SCAN+rVV10": 4.66, "RPBE": 4.42}, "top_layer's_d_band_centre_from_the_Fermi_level_eV": {"PBEsol": {"Cr": 0.36, "Ta": 1.11}}, "largest_Hirshfeld_moment_of_an_atom_muB": {"PBEsol": 0.61, "r²SCAN+rVV10": 3.24, "RPBE": 2.44}}, "free_atom": {"moment_muB": {"PBEsol": 6.0, "r²SCAN+rVV10": 6.0, "RPBE": 6.0}, "note": "Each is that method's lowest state, while the real atom has 4 unpaired electrons (by ASE's table)."}, "run_times": ["r²SCAN+rVV10 relaxation of a bulk metal in the DFT code (1 atoms): 12 s on 8 vCPUs (AMD EPYC).", "r²SCAN+rVV10 relaxation of a clean slab (64 atoms): 1,547 s on 16 vCPUs (AMD EPYC).", "PBEsol relaxation of a bulk metal in the DFT code (1 atoms): 8 s on 8 vCPUs (AMD EPYC).", "PBEsol relaxation of a clean slab, 2 runs (64 atoms): 512 to 2,498 s each on 16 vCPUs (AMD EPYC, Intel Xeon).", "search for sites and paths on the learned potential PET-OMat-S v1.0.0 (65 atoms): 213 s on 8 vCPUs (AMD EPYC).", "PBEsol single points that steer the search in the DFT code, 7 runs (65 atoms): 478 to 1,255 s each on 16 vCPUs (AMD EPYC, Intel Xeon).", "search for sites and paths on the learned potential PET-OMat-S v1.0.0, corrected to the DFT points so far, 2 runs (65 atoms): 320 to 361 s each on 8 vCPUs (AMD EPYC).", "PBEsol points that settle a minimum, and its search for lower states, in the DFT code, 2 runs (65 atoms): 1,657 to 2,380 s each on 16 vCPUs (Intel Xeon).", "PBEsol points that settle a saddle, and its search for lower states, in the DFT code, 2 runs (65 atoms): 2,912 to 5,244 s each on 16 vCPUs (Intel Xeon).", "PBEsol single point of a clean slab, with the search for lower states, in the DFT code (64 atoms): 2,386 s on 16 vCPUs (AMD EPYC).", "PBEsol states of a free atom in the DFT code (1 atoms): 13 s on 8 vCPUs (AMD EPYC).", "PBEsol single points for the adatom's vibrations in the DFT code, 2 runs (65 atoms): 579 to 1,771 s each on 16 vCPUs (AMD EPYC, Intel Xeon).", "r²SCAN+rVV10 single point of a clean slab, with the search for lower states, in the DFT code (64 atoms): 1,610 s on 16 vCPUs (AMD EPYC).", "r²SCAN+rVV10 states of a free atom in the DFT code (1 atoms): 32 s on 8 vCPUs (AMD EPYC).", "r²SCAN+rVV10 points that settle a minimum, and its search for lower states, in the DFT code (65 atoms): 2,956 s on 16 vCPUs (AMD EPYC).", "r²SCAN+rVV10 points that settle a saddle, and its search for lower states, in the DFT code, 2 runs (65 atoms): 3,417 to 6,670 s each on 16 vCPUs (Intel Xeon).", "RPBE relaxation of a bulk metal in the DFT code (1 atoms): 9 s on 8 vCPUs (AMD EPYC).", "RPBE relaxation of a clean slab, 2 runs (64 atoms): 174 to 3,041 s each on 16 vCPUs (AMD EPYC, Intel Xeon 6975P-C).", "RPBE single point of a clean slab, with the search for lower states, in the DFT code (64 atoms): 2,394 s on 16 vCPUs (Intel Xeon 6975P-C).", "RPBE states of a free atom in the DFT code (1 atoms): 13 s on 8 vCPUs (AMD EPYC).", "RPBE points that settle a minimum, and its search for lower states, in the DFT code (65 atoms): 8,595 s on 16 vCPUs (Intel Xeon).", "RPBE points that settle a saddle, and its search for lower states, in the DFT code, 2 runs (65 atoms): 3,877 to 10,151 s each on 16 vCPUs (Intel Xeon)."]}